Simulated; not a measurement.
{"formula": "C17H14Cl2O3", "space_group": "P-1", "property": "relaxed structure and formation energy", "method": {"name": "r²SCAN+rVV10", "program": "dft", "known_error": "On molecular and organic crystals with hydrogen in our tests, none with a Hubbard U, it put 14 formation energies 0.1 eV per atom below their measured enthalpies, and made volumes 5% too small, on average. Its competing phases and elements may have used any of our builds. Put on one zero, their energies agreed within 0.13 meV per atom in nine of ten, but about one magnetic run in fifty ended in another state."}, "notes": ["The hull is built from a list of measured and predicted phases of these elements, in the same method. Most of those were relaxed by a learned potential and then loosely by DFT, which in a few left the potential's cell as it was.", "The formation energy leaves out zero-point energy, which matters with so much hydrogen.", "The cohesive energy is relative to free atoms, and not to free molecules.", "An organic compound can lie far above the hull and still keep, since its bonds change only over high barriers.", "The groups are judged by their atoms' distances, and leave out bonds to metals.", "A label such as C1 counts that element's sites, in the structure's order.", "The formation energy is relative to graphite, H₂ molecules, O₂ molecules and Cl₂ molecules.", "Our list of phases has no other structure of this formula, so none was compared.", "In a crystal of molecules, the gap in r²SCAN+rVV10 was typically 35 to 45% narrower than by G₀W₀ in our tests."], "structure": {"cell": {"a": 3.757, "b": 12.13, "c": 16.697, "alpha": 70.47, "beta": 84.27, "gamma": 86.93}, "sites": [["C", "2i", 0.0149, 0.3255, 0.3124], ["C", "2i", 0.0191, 0.1703, 0.0661], ["C", "2i", 0.0345, 0.3189, 0.3964], ["C", "2i", 0.0536, 0.9605, 0.14], ["C", "2i", 0.1133, 0.4288, 0.2488], ["C", "2i", 0.1378, 0.7438, 0.201], ["C", "2i", 0.1322, 0.0587, 0.0684], ["C", "2i", 0.1453, 0.0231, 0.7884], ["C", "2i", 0.1556, 0.4109, 0.4175], ["C", "2i", 0.1774, 0.8142, 0.8633], ["C", "2i", 0.1867, 0.8479, 0.1383], ["C", "2i", 0.2205, 0.5262, 0.2664], ["C", "2i", 0.2178, 0.6102, 0.9316], ["C", "2i", 0.2439, 0.5139, 0.352], ["C", "2i", 0.2579, 0.9126, 0.7895], ["C", "2i", 0.2896, 0.6356, 0.1918], ["C", "2i", 0.4625, 0.0167, 0.3511], ["H", "2i", 0.0227, 0.2625, 0.7402], ["H", "2i", 0.0725, 0.3986, 0.0564], ["H", "2i", 0.0818, 0.7466, 0.7031], ["H", "2i", 0.084, 0.2439, 0.009], ["H", "2i", 0.0983, 0.4372, 0.1827], ["H", "2i", 0.1786, 0.4032, 0.4831], ["H", "2i", 0.2118, 0.0981, 0.7325], ["H", "2i", 0.2814, 0.0471, 0.0129], ["H", "2i", 0.2991, 0.0279, 0.6194], ["H", "2i", 0.3241, 0.6173, 0.9884], ["H", "2i", 0.3363, 0.5355, 0.9156], ["H", "2i", 0.3466, 0.8466, 0.0807], ["H", "2i", 0.3059, 0.054, 0.3945], ["H", "2i", 0.3036, 0.9537, 0.3367], ["O", "2i", 0.3042, 0.7104, 0.8587], ["O", "2i", 0.4463, 0.8876, 0.7238], ["O", "2i", 0.451, 0.6283, 0.1256], ["Cl", "2i", 0.1014, 0.8075, 0.5217], ["Cl", "2i", 0.3968, 0.6262, 0.3824]], "relaxed_in": "r²SCAN+rVV10", "before_relaxation": {"source": "a measured one from the Crystallography Open Database", "space_group": "P-1", "cell": {"a": 3.848, "b": 12.234, "c": 16.845, "alpha": 70.49, "beta": 84.17, "gamma": 86.71}, "sites": [["C", "2i", 0.01, 0.3273, 0.3137], ["C", "2i", 0.0172, 0.1678, 0.0689], ["C", "2i", 0.0375, 0.3201, 0.3965], ["C", "2i", 0.0577, 0.9603, 0.1422], ["C", "2i", 0.1031, 0.4298, 0.2501], ["C", "2i", 0.1301, 0.7445, 0.2018], ["C", "2i", 0.1317, 0.0572, 0.0711], ["C", "2i", 0.1393, 0.0227, 0.7875], ["C", "2i", 0.1568, 0.411, 0.4173], ["C", "2i", 0.1771, 0.8164, 0.8621], ["C", "2i", 0.1895, 0.8475, 0.1411], ["C", "2i", 0.2134, 0.5259, 0.2679], ["C", "2i", 0.2273, 0.6137, 0.931], ["C", "2i", 0.242, 0.5135, 0.3521], ["C", "2i", 0.2513, 0.9136, 0.7885], ["C", "2i", 0.2834, 0.6358, 0.1939], ["C", "2i", 0.4758, 0.0175, 0.3518], ["H", "2i", 0.013, 0.2578, 0.7498], ["H", "2i", 0.0213, 0.3934, 0.0572], ["H", "2i", 0.0686, 0.7349, 0.699], ["H", "2i", 0.0715, 0.2312, 0.0209], ["H", "2i", 0.0919, 0.4351, 0.1941], ["H", "2i", 0.1794, 0.4037, 0.4733], ["H", "2i", 0.1945, 0.0863, 0.7398], ["H", "2i", 0.2609, 0.0476, 0.0241], ["H", "2i", 0.3144, 0.019, 0.624], ["H", "2i", 0.3254, 0.6234, 0.9784], ["H", "2i", 0.3265, 0.545, 0.9213], ["H", "2i", 0.3308, 0.8461, 0.0932], ["H", "2i", 0.335, 0.0455, 0.3917], ["H", "2i", 0.3474, 0.9622, 0.338], ["O", "2i", 0.3038, 0.7124, 0.8574], ["O", "2i", 0.4359, 0.8879, 0.723], ["O", "2i", 0.4485, 0.6284, 0.1296], ["Cl", "2i", 0.0891, 0.8059, 0.5218], ["Cl", "2i", 0.3935, 0.6251, 0.3818]]}}, "values": {"formation_energy_eV_per_atom": -0.157, "energy_above_hull_meV_per_atom": 257, "cohesive_energy_eV_per_atom": 5.02, "band_gap_eV": 2.08, "gap_is_direct": false, "least_direct_gap_eV": 2.1, "density_g_per_cm3": 1.57, "volume_Å3_per_atom": 9.91, "magnetic_order": "none", "covalent_groups_of_non_metals_per_formula_unit": {"C17H14Cl2O3": 1}, "dimensions_of_bonding": 0, "is_polar": false, "nearest_neighbours_Å": {"C–H": 1.08, "C–O": 1.23, "C–C": 1.35, "C–Cl": 1.74}, "neighbours": {"C1, C2, C5, C6, C7, C8, C9 and C11": "1 H at 1.08 to 1.09 Å and 2 C at 1.35 to 1.45 Å (C–C–C 118 to 127°)", "C3 and C14": "2 C at 1.39 to 1.40 Å (122° apart) and 1 Cl at 1.74 Å", "C4 and C12": "3 C at 1.40 to 1.50 Å", "C10, C15 and C16": "1 O at 1.23 to 1.36 Å and 2 C at 1.38 to 1.50 Å", "C13 and C17": "3 H at 1.09 Å and 1 O at 1.42 to 1.43 Å", "H1, H2, H3, H4, H5, H6, H7, H8, H9, H10, H11, H12, H13 and H14": "1 C at 1.08 to 1.09 Å", "O1 and O2": "2 C at 1.34 to 1.43 Å (116 to 117° apart)", "O3": "1 C at 1.23 Å", "Cl1 and Cl2": "1 C at 1.74 Å"}, "lowest_mixture_of_other_formulas": [{"formula": "C", "share_of_atoms": 0.431}, {"formula": "CH4", "space_group": "I-43m", "share_of_atoms": 0.208, "formation_energy_eV_per_atom": -0.258, "structure_is_from": "the Materials Project"}, {"formula": "(H3O)Cl", "space_group": "R3m", "share_of_atoms": 0.208, "formation_energy_eV_per_atom": -0.969, "structure_is_from": "the Materials Project"}, {"formula": "(H3O)Cl·2H2O", "space_group": "Cc", "share_of_atoms": 0.153, "formation_energy_eV_per_atom": -1.036, "structure_is_from": "the Materials Project"}], "energy_above_that_mixture_meV_per_atom": 257}, "measured": ["Measured at an unlisted temperature: a = 3.848 Å, b = 12.234 Å, c = 16.845 Å, α = 70.49°, β = 84.17° and γ = 86.71° (Acta Crystallographica E, 2006; COD 2209664). The relaxed volume is 4.0% smaller. In the measured cell, the relaxed fractional coordinates put every atom but H within 0.07 Å of its measured place, and every H within 0.22 Å. A measured place of H is often rough, above all where it was found with X-rays, which hardly see H and put it too near the atom that it is bonded to."], "notes_on_the_results": {"notes": ["DFT reaches this structure both by itself and after a learned potential has taken the relaxation's first steps. No distortion of lower symmetry was looked for, except any that an order of spins or orbitals brings, so the crystal may be unstable against one.", "The strongest bonds, judged by their lengths, form separate C₁₇H₁₄O₃Cl₂ groups, and the shortest contact between those is H–H at 2.04 Å. Between atoms other than H it is C–C at 3.27 Å.", "No moments survive from a start with parallel spins.", "The band gap is indirect, from a point near k = (0.29, 0.44, 0) to the zone-boundary point k = (0.5, 0, 0.5). The least direct gap lies at the zone-boundary point k = (0.5, 0.5, 0). Here k is in the reciprocal axes of the conventional cell."]}, "run_times": {"relaxation_and_ground_state": ["The learned potential PET-MAD, first guess at the structure, which DFT may not use (72 atoms): 42 s on 4 vCPUs (Intel Xeon).", "r²SCAN+rVV10 single point, 2 runs (72 atoms, 16 k-points, spin-polarised): 17 to 20 s each on 16 vCPUs (AMD EPYC).", "r²SCAN+rVV10 relaxation, 4 runs (72 atoms): from 26 s (60 k-points, 2 steps) to 37 s (16 k-points, 14 steps) on 16 vCPUs, summing to 2.2 min.", "r²SCAN+rVV10 single point with band energies, 2 runs (72 atoms, 16 k-points): 26 s (bands at 69 k-points) and 41 s (bands at 45 k-points) on 16 vCPUs.", "Together these used 65 vCPU-minutes."]}}